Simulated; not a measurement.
{"guest": "Ir", "face": "Ru(10-15)", "about": "Ir in place of Ru, from the face inwards. That bears on whether it gathers at the face of a growing film of Ru, or is buried in it. The face was cut from the crystal with a = 2.71, c = 4.28 Å. It has narrow (0001) terraces, between steps of both close-packed sorts.", "method": "Plane-wave PAW DFT in VASP 6.6.1, with its usual datasets at 450 eV. rev-vdW-DF2 made the structures, from the proposals of the learned potential PET-MAD. RPBE, BEEF-vdW and r²SCAN+rVV10 are single points on those, with all lengths scaled to each one's own lattice. The face is an ideal one, in a small cell with no other defect, and energies are electronic unless they say otherwise. The slab is Ru78, 9.6 Å thick with its lowest 21 atoms held, in a cell of 1.01 nm² by 23.3 Å. Its k-mesh is 2×3 shifted for structures and 3×4 shifted for energies, which are extrapolated from a Gaussian smearing of 0.2 eV, and have a dipole correction. The slab's runs have no spin, and each state was tested for a magnet from one start in rev-vdW-DF2. Against rev-vdW-DF2's, lengths are +0.9% in RPBE, +0.8% in BEEF-vdW, -0.3% in r²SCAN+rVV10. The guest is counted from solid Ir, and the atom that it replaces from solid Ru.", "search": "One Ru atom was replaced in each of 4 of its planes. At each site, PET-MAD relaxed 32 starts up to 1.5 Å off the site, and DFT the lowest one or two that stayed within 2.4 Å of it and left the other atoms on theirs. Any structure in which whole planes of the film had slid was set aside, even if lower, since these values are for the unfaulted film. The guest may be lower between the atoms, on top of the face, or where a neighbour has filled the site, none of which is sought here, and nor is any barrier.", "known_errors": ["Our check against measurements, mostly quoted ones, had only lone atoms in pure metals, with no halogen and only two on a lattice site. It added the interstitials' zero-point energies. For the deepest H's energy against the enthalpy of solution in the bulk, in 14 cases (H), rev-vdW-DF2 was off by a mean 0.11 eV (24% of their mean size), and by 21% in the changes between them, which met our mark. The first figure is 42% in RPBE, 52% in BEEF-vdW and 23% in r²SCAN+rVV10. For the face's state against the deepest, beside the enthalpy of segregation, in 15 cases (C, S, Si and H), rev-vdW-DF2 was off by a mean 0.29 eV (23% of their mean size), and by 56% in the changes between them, which missed our mark. The first figure is 25% in RPBE, 25% in BEEF-vdW and 30% in r²SCAN+rVV10. Those on a lattice site were off by 0.70 eV (50%) and 0.75 eV (79%), against measurements that we had marked beforehand as weak.", "In random samples, the differences between a case's states and tops moved by a mean 0.01 eV (1% of their mean size) and at most 0.10 eV, in 174 cases, with two more k-points each way in rev-vdW-DF2. Lone atoms' formation energies then moved by a mean 0.01 eV (1% of their mean size) and at most 0.14 eV, in 171 cases. The Bader charges' grid wasn't tested.", "Our DFT code, a second code with its own datasets, differed on the energies between states and tops by a mean 0.02 eV (1% of their mean size) and at most 0.14 eV, in 122 cases, and in r²SCAN+rVV10 by a mean 0.02 eV (1% of their mean size) and at most 0.15 eV, in 122 cases. It didn't repeat the formation energies.", "On lattice sites, a larger slab moved those differences in rev-vdW-DF2 by a mean 0.11 eV (13% of their mean size) and at most 0.53 eV, in 18 cases, and the formation energies by a mean 0.09 eV (5% of their mean size) and at most 0.59 eV, in 20 cases.", "Between the atoms, a larger slab moved those differences in rev-vdW-DF2 by a mean 0.08 eV (4% of their mean size) and at most 0.37 eV, in 9 cases, and the formation energies by a mean 0.05 eV (4% of their mean size) and at most 0.20 eV, in 9 cases.", "With three times the starts, on the same potential, 1 of 119 states and 1 of 15 tops were new or over 0.05 eV lower."], "sites": [{"site_under_the_outermost_atoms_Å": 0.0, "the_guest_lies": "in the site", "formation_energy_eV": {"rev-vdW-DF2": -0.3, "RPBE": -0.32, "BEEF-vdW": -0.3, "r²SCAN+rVV10": -0.33, "range": "0.03 eV, 10% of their mean size", "signs": "agree"}, "energy_over_that_at_3.9_Å_eV": {"rev-vdW-DF2": -0.09, "RPBE": -0.12, "BEEF-vdW": -0.11, "r²SCAN+rVV10": -0.11, "range": "0.03 eV, 28% of their mean size", "signs": "agree"}, "in_rev-vdW-DF2": {"move_off_the_site_Å": 0.03, "height_over_the_clean_face's_outermost_atoms_Å": 0.03, "nearest_neighbours_Å": {"Ru": [2.55, 2.63, 2.63, 2.63, 2.63, 2.71, 2.71]}, "bader_charge_e": -0.39, "largest_move_of_a_film_atom_Å": 0.02, "it_and_its_neighbours_Å": "Ir 0.00 0.00 0.03; Ru 0.67 0.07 -2.43; Ru -1.71 1.18 -1.58; Ru -1.42 -1.52 -1.59; Ru 2.25 -1.13 -0.75; Ru 1.95 1.58 -0.75; Ru -0.30 2.69 0.00; Ru 0.29 -2.69 0.00"}}, {"site_under_the_outermost_atoms_Å": 0.8, "the_guest_lies": "in the site", "formation_energy_eV": {"rev-vdW-DF2": -0.29, "RPBE": -0.31, "BEEF-vdW": -0.28, "r²SCAN+rVV10": -0.33, "range": "0.05 eV, 17% of their mean size", "signs": "agree"}, "energy_over_that_at_3.9_Å_eV": {"rev-vdW-DF2": -0.09, "RPBE": -0.1, "BEEF-vdW": -0.1, "r²SCAN+rVV10": -0.1, "range": "0.01 eV, of values near zero", "signs": "agree"}, "in_rev-vdW-DF2": {"move_off_the_site_Å": 0.04, "height_over_the_clean_face's_outermost_atoms_Å": -0.72, "nearest_neighbours_Å": {"Ru": [2.61, 2.62, 2.62, 2.63, 2.63, 2.7, 2.7, 2.71, 2.71]}, "bader_charge_e": -0.36, "largest_move_of_a_film_atom_Å": 0.02, "it_and_its_neighbours_Å": "Ir 0.00 0.00 -0.72; Ru -1.29 -1.50 -2.43; Ru -1.58 1.20 -2.43; Ru 0.76 0.09 -3.23; Ru -1.97 -1.59 0.00; Ru -2.26 1.13 0.00; Ru 2.34 -1.10 -1.47; Ru 2.05 1.59 -1.47; Ru 0.27 -2.70 -0.75; Ru -0.31 2.69 -0.75"}}, {"site_under_the_outermost_atoms_Å": 2.3, "the_guest_lies": "in the site", "formation_energy_eV": {"rev-vdW-DF2": -0.09, "RPBE": -0.1, "BEEF-vdW": -0.09, "r²SCAN+rVV10": -0.1, "range": "0.01 eV, of values near zero", "signs": "agree"}, "energy_over_that_at_3.9_Å_eV": {"rev-vdW-DF2": 0.12, "RPBE": 0.1, "BEEF-vdW": 0.1, "r²SCAN+rVV10": 0.12, "range": "0.02 eV, 18% of their mean size", "signs": "agree"}, "in_rev-vdW-DF2": {"move_off_the_site_Å": 0.01, "height_over_the_clean_face's_outermost_atoms_Å": -2.3, "nearest_neighbours_Å": {"Ru": [2.57, 2.57, 2.6, 2.65, 2.65, 2.67, 2.71, 2.72, 2.72, 2.72, 2.73, 2.73]}, "bader_charge_e": -0.29, "largest_move_of_a_film_atom_Å": 0.03, "it_and_its_neighbours_Å": "Ir 0.00 0.00 -2.30; Ru 0.22 -1.36 -0.13; Ru -0.08 1.37 -0.13; Ru 2.16 0.23 -0.87; Ru -1.61 1.19 -4.03; Ru -1.32 -1.51 -4.03; Ru 0.73 0.08 -4.87; Ru 2.05 1.58 -3.10; Ru 0.30 -2.70 -2.29; Ru 2.35 -1.11 -3.10; Ru -0.29 2.70 -2.29; Ru -2.05 -1.59 -1.46; Ru -2.35 1.12 -1.46"}}, {"site_under_the_outermost_atoms_Å": 3.9, "the_guest_lies": "in the site", "formation_energy_eV": {"rev-vdW-DF2": -0.21, "RPBE": -0.21, "BEEF-vdW": -0.19, "r²SCAN+rVV10": -0.22, "range": "0.03 eV, 14% of their mean size", "signs": "agree"}, "in_rev-vdW-DF2": {"move_off_the_site_Å": 0.0, "height_over_the_clean_face's_outermost_atoms_Å": -3.88, "nearest_neighbours_Å": {"Ru": [2.65, 2.65, 2.67, 2.69, 2.69, 2.69, 2.71, 2.71, 2.72, 2.72, 2.73, 2.73]}, "bader_charge_e": -0.35, "largest_move_of_a_film_atom_Å": 0.02, "it_and_its_neighbours_Å": "Ir 0.00 0.00 -3.88; Ru -1.30 -1.51 -5.63; Ru -1.60 1.20 -5.63; Ru 2.22 0.24 -2.41; Ru 0.74 0.08 -6.46; Ru 0.13 -1.36 -1.56; Ru -0.16 1.35 -1.56; Ru -2.05 -1.59 -3.10; Ru -2.34 1.11 -3.10; Ru -0.29 2.70 -3.88; Ru 0.29 -2.70 -3.88; Ru 2.06 1.59 -4.69; Ru 2.36 -1.11 -4.69"}}], "run_times": ["rev-vdW-DF2 single points on a crystal at several volumes in VASP, 2 runs (1 to 2 atoms): 359 to 370 s each on 16 vCPUs (AMD EPYC).", "RPBE single points on a crystal at several volumes in VASP, 2 runs (1 to 2 atoms): 35 to 45 s each on 16 vCPUs (AMD EPYC).", "BEEF-vdW single points on a crystal at several volumes in VASP, 2 runs (1 to 2 atoms): 226 to 384 s each on 16 vCPUs (AMD EPYC, Intel Xeon).", "r²SCAN+rVV10 single points on a crystal at several volumes in VASP, 2 runs (1 to 2 atoms): 80 to 132 s each on 16 vCPUs (AMD EPYC).", "a search with the learned potential PET-MAD, 5 runs (78 atoms): 55 to 85 s each on 16 vCPUs (AMD EPYC).", "rev-vdW-DF2 relaxation of a slab in VASP, with the learned potential PET-MAD choosing the steps, 6 runs (78 atoms): 1,837 to 2,743 s each on 16 vCPUs (AMD EPYC, Intel Xeon).", "rev-vdW-DF2 single point on a slab in VASP, with Bader's charges by critic2, 5 runs (78 atoms): 963 to 1,609 s each on 16 vCPUs (AMD EPYC, Intel Xeon).", "RPBE, BEEF-vdW and r²SCAN+rVV10 single points on a slab in VASP, 5 runs (78 atoms): 4,873 to 9,489 s each on 16 vCPUs (AMD EPYC, Intel Xeon).", "rev-vdW-DF2 test for spin in VASP, 5 runs (78 atoms): 2,540 to 4,374 s each on 16 vCPUs (AMD EPYC)."]}